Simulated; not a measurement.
{"series": "Cl on Si's site in different crystals", "what_changes": "the host, in order of its band gap", "about": "These values are gathered from the members' own records, and the series may have further members that aren't given here. A pair of members is compared in the methods that have both. The methods disagree on it if two put it in opposite orders, each by more than any stated margin, and it's otherwise too close to tell if one is within that margin. Signs are counted likewise. A percentage is null where the mean size is within the margin. Agreement between methods doesn't show that they're right.", "quantities": [{"quantity": "the donor level, at which it stops being positive, in eV below the conduction-band bottom", "methods_and_checks": ["Each member is one guest atom in a supercell at one k-point, corrected for the cell's size, and usually by a larger cell in r²SCAN, which in narrow gaps has four. With VASP its structures were searched for in PBEsol and relaxed in r²SCAN, with rVV10 where that is named. The hybrids HSE06 and DD-RSH-CAM, in our DFT code, start mainly from those and from each other's, and r²SCAN's levels are set against HSE06's band edges, so the three aren't independent. Spin–orbit coupling is left out. Where an element has several sites, members may be on different ones. A value that isn't settled is left out, and the members' own records have further doubts. On 104 measured levels r²SCAN was 14% of the gap off on average, which passed our mark. It missed on 3d metals on a site and in Ge. On 105 measured levels HSE06 was 13% of the gap off on average, which passed our mark. It missed on 3d metals on a site, on interstitials and in Ge. On 98 measured levels DD-RSH-CAM was 16% of the gap off on average, which passed our mark. It missed on 3d metals on a site, on interstitials, in Ge, on single acceptors, on interstitial hydrogen and on 3d metals. The tests of the method as it's run here weren't blind: the calculation, and our rules for which values count, were refined after results on those cases had been seen, though nothing was fitted to them. In earlier blind tests against measurement, all three passed our mark on hydrogen and missed it on single donors, and r²SCAN passed it on 3d metals and missed it on single acceptors. A level in the gap is never negative, so the tally of signs says nothing here."], "members": [{"member": "MoSi2 (P6_222)", "note": "None is counted, though there may be one, in r²SCAN. It isn't settled in HSE06 and DD-RSH-CAM."}, {"member": "RuSi (P2_13)", "note": "A spread carrier makes it less sure in HSE06 and DD-RSH-CAM.", "r²SCAN": 0.07, "HSE06": 0.28, "DD-RSH-CAM": 0.19}, {"member": "Si (Fd-3m)", "r²SCAN": 0.34, "HSE06": 0.34, "DD-RSH-CAM": 0.28}], "agreement": {"margin": 0.05, "all methods": {"on_each_member's_sign": {"agree": 2, "disagree": 0}, "on_each_pair's_order": {"agree": 1, "disagree": 0}}, "HSE06 against r²SCAN": {"on_each_member's_sign": {"agree": 2, "disagree": 0}, "on_each_pair's_order": {"agree": 1, "disagree": 0}, "mean_difference": 0.105, "mean_absolute_difference_as_percent_of_the_mean_size": 51.2, "mean_absolute_difference_in_changes_between_members_as_percent_of_their_mean_size": 77.8}, "DD-RSH-CAM against r²SCAN": {"on_each_member's_sign": {"agree": 2, "disagree": 0}, "on_each_pair's_order": {"agree": 1, "disagree": 0}, "mean_difference": 0.03, "mean_absolute_difference_as_percent_of_the_mean_size": 43.9, "mean_absolute_difference_in_changes_between_members_as_percent_of_their_mean_size": 66.7}}}, {"quantity": "formation energy from the elements at 0 K, with the Fermi level in mid-gap, in eV", "methods_and_checks": ["The guest comes from its element at 0 K, and any atom that it replaces returns to its own, so no compound limits their chemical potentials. The Fermi level is in the middle of HSE06's gap, and each method has its own lowest charge there. The elements have r²SCAN's structures and magnetic orders in each method, but for weak moments and moves worth under 0.05 eV, and any change that r²SCAN found in a larger supercell is added in each. Unless it's noted otherwise, the r²SCAN and rev-vdW-DF2 values are VASP's, shifted by our DFT code's difference from it on single points in r²SCAN. The HSE06 value comes from the same code and supercells as its levels, with no dispersion forces. The rev-vdW-DF2 value comes from single points in VASP on r²SCAN's structures and spins, at each charge within 0.5 eV of the lowest in r²SCAN. HSE06's and rev-vdW-DF2's formation energies haven't been checked against measurements."], "members": [{"member": "MoSi2 (P6_222)", "note": "The charge in mid-gap is −1 in r²SCAN, −3 in rev-vdW-DF2.", "r²SCAN": 4.36, "rev-vdW-DF2": 3.68}, {"member": "RuSi (P2_13)", "r²SCAN": 4.17, "HSE06": 4.87, "rev-vdW-DF2": 3.77}, {"member": "Si (Fd-3m)", "r²SCAN": 2.48, "HSE06": 2.83, "rev-vdW-DF2": 2.11}], "agreement": {"margin": 0.1, "all methods": {"on_each_member's_sign": {"agree": 3, "disagree": 0}, "on_each_pair's_order": {"agree": 2, "disagree": 0, "too_close_to_tell": 1}}, "rev-vdW-DF2 against r²SCAN": {"on_each_member's_sign": {"agree": 3, "disagree": 0}, "on_each_pair's_order": {"agree": 2, "disagree": 0, "too_close_to_tell": 1}, "mean_difference": -0.483, "mean_absolute_difference_as_percent_of_the_mean_size": 13.2, "mean_absolute_difference_in_changes_between_members_as_percent_of_their_mean_size": 16.5}, "HSE06 against r²SCAN": {"on_each_member's_sign": {"agree": 2, "disagree": 0}, "on_each_pair's_order": {"agree": 1, "disagree": 0}, "mean_difference": 0.525, "mean_absolute_difference_as_percent_of_the_mean_size": 15.8, "mean_absolute_difference_in_changes_between_members_as_percent_of_their_mean_size": 20.7}}}]}